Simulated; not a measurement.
{"formula": "Na2MoO4", "space_group": "Fd-3m", "property": "relaxed structure and ground state", "method": {"name": "PBEsol", "program": "VASP 6.6.1", "in_general": "The crystal is relaxed with density functional theory in VASP, a plane-wave PAW code, using PBEsol, a GGA functional, with spin. DFT starts from a learned potential's guess (PET-MAD or PET-OMat) where that lies near the starting structure, and from the starting structure too where the guess goes far. A few collinear magnetic orders are tried wherever a moment survives, and the relaxation keeps the starting symmetry unless such an order lowers it. All this is at 0 K, for perfectly ordered crystals, without zero-point energy, spin–orbit coupling, a Hubbard U or long-range dispersion forces. VASP gives the energies, forces and stresses, and our own optimiser moves the atoms and the cell, with the stress corrected for the finite cutoff."}, "structure": {"origin_choice": 2, "cell": {"a": 9.095}, "sites": [["Na", "16c", 0, 0, 0], ["Mo", "8b", 0.375, 0.375, 0.375], ["O", "32e", 0.2623, 0.2623, 0.2623]], "relaxed_in": "PBEsol", "starting_structure": "a measured one from the Crystallography Open Database", "before_relaxation": {"space_group": "Fd-3m", "origin_choice": 2, "cell": {"a": 9.109}, "sites": [["Na", "16c", 0, 0, 0], ["Mo", "8b", 0.375, 0.375, 0.375], ["O", "32e", 0.2627, 0.2627, 0.2627]]}}, "values": {"volume_Å3_per_atom": 13.43, "density_g_per_cm3": 3.64, "formation_energy_eV_per_atom": -2.087, "band_gap_eV": 4.44, "least_direct_gap_eV": 4.46, "magnetic_order": "none"}, "measured": ["Measured at 298 K: a = 9.109 Å (Fortes, Acta Crystallographica E, 2015; COD 2240655). The relaxed volume is 0.5% smaller. In the measured cell, the relaxed fractional coordinates put every atom within 0.01 Å of its measured place."], "notes_on_the_results": {"notes": ["Relaxed Na₂MoO₄: space group Fd-3m, 14 atoms in the primitive cell, 13.43 Å³ per atom, 3.64 g/cm³", "Neighbours: Na has 6 O at 2.39 Å [NaO₆ octahedron, angles 85 to 95°]. Mo has 4 O at 1.78 Å [MoO₄ tetrahedron]. O has 1 Mo at 1.78 Å and 3 Na at 2.39 Å. The shortest Na–Na distance is 3.22 Å, Na–Mo 3.77 Å and Mo–Mo 3.94 Å.", "Formation energy: −2.087 eV per atom, from bcc Na (space group Im-3m), bcc Mo (space group Im-3m) and O₂ molecules.", "Magnetism: no moments survive from a start with parallel spins.", "Band gap (PBEsol): 4.44 eV, indirect, from Γ to a point near k = (0.49, 0, 0). The least direct gap is 4.46 eV, at Γ. Here k is in the reciprocal axes of the conventional cell."]}, "run_times": {"this_calculation": ["VASP, PBEsol single point, 2 runs (14 atoms): 31 s (5×5×5 k-mesh) and 33 s (3×3×3 k-mesh, spin-polarised, light settings) on 16 vCPUs (AMD EPYC).", "The learned potential PET-OMat, finite-difference Hessian to precondition DFT's relaxation (14 atoms): 13 s on 4 vCPUs (AMD EPYC).", "VASP, PBEsol relaxation (14 atoms, 3×3×3 k-mesh, 3 steps): 37 s on 16 vCPUs (AMD EPYC).", "VASP, PBEsol single point with band energies (14 atoms, 4×4×4 k-mesh, bands at 41 k-points): 68 s on 16 vCPUs (AMD EPYC).", "Together these used 46 vCPU-minutes."]}}